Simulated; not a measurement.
{"property": "migration barrier of a dopant or an impurity", "host": "AlN", "host_structure": "wurtzite", "guest": "Ga", "defect": "interstitial Ga", "charge": 3, "unpaired_electrons": 0, "choice_of_charge": "A rough first look in r²SCAN tried the charges +3 and +1. This one was taken as the lowest of those over part of the gap. It needn't be the stable one at a given Fermi level.", "definition": "The highest point of the lowest path that was found on which the guest can travel without end in at least one direction, counted from the defect's lowest form (a form is a relaxed local minimum), at a fixed charge and spin. As for diffusion in equilibrium, the path needn't pass through that form, though a guest that starts there has to get out of it first. The guest may take a host atom's site while that atom stays beside it (within 3.3 Å for the lowest form, unless the path has a lower one, and about 4.7 Å on the way, or 0.3 Å more in the larger cell). It leaves out the energy to form the defect, and any trapping at others.", "method": "Plane-wave PAW DFT in our DFT code, on the host's r²SCAN lattice, with the supercell fixed and all atoms free. Forms were relaxed from many starts and joined by climbing-image elastic bands, in r²SCAN at 420 eV, in 96 sites with one mean-value k-point. The search then went on from its low forms and hops in 300 sites with the Γ point. In all it took 109 relaxations and 94 bands in r²SCAN. r²SCAN's barrier is from single points on the deciding structures, at 520 eV with one mean-value k-point. HSE06's adds to each of those the change from r²SCAN to HSE06 in the 96-site cell, where both relaxed the forms and the bands. HSE06 had no search of its own. The barrier has no spin polarisation. Single points at 420 eV, with the searches' k-points, then tested the lowest form and the highest saddle against r²SCAN's triplet and, if that lay under 2.5 eV above, against a start with opposite spins. Warnings about magnetism can come from those. A charged cell has a uniform background, and no correction, which would nearly cancel in a barrier. There is no zero-point, thermal, spin–orbit or added dispersion term.", "known_errors": "Against measured barriers of interstitials, r²SCAN missed 13 in covalent semiconductors, mostly silicon, by 0.11 eV on average (at worst 0.75 too low); 5 of H, Li and He in TiO₂, SnO₂ and In₂O₃ by 0.42 eV on average (at worst 1.15 too low); and 10 loosely measured ones, most in nitrides, by 0.43 eV on average (at worst 1.15 too low). HSE06 did about as well. None was of a halogen or in HfO₂, ZrO₂ or Al₂O₃, and a measured barrier can include trapping or be along a harder direction. The search can miss a lower form or path. A second one, with other random starts and twice the effort, moved 3 of 97 barriers by over 0.1 eV. VASP, on the same structures, came within 0.02 eV of 18 r²SCAN barriers of closed-shell defects in hosts with a gap, on average, and 0.11 at worst.", "migration_barrier_eV": {"r2SCAN": 1.39, "HSE06": 1.45}, "r2SCAN_barrier_is_for_travel": "within the (0 0 1) plane", "directions": {"about": "These are r²SCAN's as relaxed, and those by extent count from form A. Directions and planes are in the conventional cell, and stand for their equivalents, which together may span more dimensions than one path does. All but the lowest had a lighter search, and so are upper bounds.", "r2SCAN_barriers_by_extent_of_travel_eV": {"within the (0 0 1) plane": 1.39, "in all three dimensions": 1.91}, "if_it_never_rests_on_a_host_site": {"r2SCAN_barrier_eV": 1.13, "from_a_form_whose_r2SCAN_energy_is_eV": 0.36, "which_is": "Ga between the sites. Nearest to the guest are 1 N at 1.85 Å and 4 N at 2.12 to 2.16 Å."}}, "path": {"about": "Structures and energies here are r²SCAN's as relaxed, before the final single points, and energies count from form A. A letter stands for all of a form's copies by symmetry, and a hop may be taken either way. Up to five of the lowest forms are listed, with those on the path. Other atoms than those named may lie well off their sites.", "forms": {"A": {"r2SCAN_energy_eV": 0.0, "is": "Ga on a site of Al, with a displaced Al atom 2.7 Å from it. Nearest to the guest are 4 N at 1.89 to 2.01 Å."}, "B": {"r2SCAN_energy_eV": 0.02, "is": "Ga on a site of Al, with a displaced Al atom 2.5 Å from it. Nearest to the guest are 4 N at 1.87 to 2.06 Å."}, "C": {"r2SCAN_energy_eV": 0.04, "is": "Ga on a site of Al, with a displaced Al atom 2.5 Å from it. Nearest to the guest are 4 N at 1.87 to 2.05 Å."}, "D": {"r2SCAN_energy_eV": 0.12, "is": "Ga 0.3 Å from a site of Al, with a displaced Al atom 2.3 Å from it. Nearest to the guest are 4 N at 1.80 to 2.15 Å."}, "E": {"r2SCAN_energy_eV": 0.36, "is": "Ga between the sites. Nearest to the guest are 1 N at 1.85 Å and 4 N at 2.12 to 2.16 Å."}, "F": {"r2SCAN_energy_eV": 0.68, "is": "Ga between the sites. Nearest to the guest are 2 N at 1.91 Å and 2 N at 2.12 to 2.18 Å."}}, "hops": [{"hop": 1, "between": ["C", "A"], "largest_moves": "Al by 0.7 Å", "r2SCAN_energies_along_it_eV": [0.04, 0.1, 0.08, 0.03, 0.0]}, {"hop": 2, "between": ["B", "C"], "largest_moves": "Al by 0.6 Å", "r2SCAN_energies_along_it_eV": [0.02, 0.06, 0.1, 0.07, 0.04]}, {"hop": 3, "between": ["E", "B"], "largest_moves": "Al by 1.7 Å and Ga by 1.5 Å", "r2SCAN_energies_along_it_eV": [0.36, 0.82, 1.39, 1.02, 0.37, 0.02], "is_the_highest": true}, {"hop": 4, "between": ["F", "E"], "largest_moves": "Al by 0.7 Å", "r2SCAN_energies_along_it_eV": [0.68, 0.68, 0.63, 0.45, 0.36]}], "a_sequence_of_hops_that_repeats": [1, 2, 3, 4, 4, 3, 2, 1], "at_the_highest_saddle": "Nearest to the guest are 3 N at 1.79 to 1.96 Å."}, "r2SCAN_as_relaxed_by_sites_in_the_supercell_eV": {"96": 1.3, "300": 1.39, "96, for the larger cell's form and saddle": 1.31}, "structures": {"about": "The cells are the host's r²SCAN ones. The atoms are those within 4.5 Å of the guest, in Å from it, as r²SCAN relaxed them. The saddle needn't lie beside the lowest form.", "space_group": "P6_3mc (186)", "conventional_cell_ang": [[3.107, 0.0, 0.0], [-1.553, 2.69, 0.0], [0.0, 0.0, 4.978]], "supercell_ang": [[0.0, 0.0, 14.935], [15.533, 0.0, 0.0], [-7.767, 13.452, 0.0]], "lowest_form": ["Ga 0.00 0.00 0.00", "N 1.52 0.88 -0.69", "N -0.08 -0.05 1.90", "N -0.21 -1.83 -0.79", "N -1.69 0.74 -0.79", "Al -1.86 -1.07 -1.65", "Al 1.50 0.87 2.44", "Al 1.50 2.67 -0.08", "Al 3.06 -0.04 -0.08", "Al -0.06 -1.85 2.48", "Al -1.63 0.87 2.48", "Al 1.47 -2.74 -0.10", "Al -1.64 2.65 -0.10", "Al 1.52 0.88 -2.58", "N -0.09 -0.05 -3.15", "Al -3.30 0.01 0.09", "Al -1.64 -2.86 0.09", "Al 0.12 -1.89 -2.74", "Al -1.57 1.05 -2.74", "N 1.48 2.64 1.81", "N 3.03 -0.04 1.81", "N -1.63 2.62 1.79", "N 1.45 -2.72 1.79", "N -0.08 3.52 -0.69", "N 3.01 -1.83 -0.69", "N -3.10 -1.79 -0.54", "N -3.19 -0.02 1.92", "N -1.61 -2.75 1.92", "Al -0.07 3.54 2.40", "Al 3.03 -1.83 2.40", "N 1.48 2.65 -3.17", "N 3.04 -0.04 -3.17", "N -3.09 -0.08 -3.14", "N -1.61 -2.63 -3.14", "Al -0.04 3.60 -2.58", "Al 3.09 -1.83 -2.58", "Al -3.19 -1.84 2.47"], "highest_saddle": ["Ga 0.00 0.00 0.00", "N 0.50 0.44 1.66", "N 0.48 -1.32 -1.23", "N -1.02 1.33 -1.02", "Al 0.46 1.16 -1.96", "Al 0.56 -1.42 2.09", "Al -1.10 -2.31 -0.64", "N -1.00 -2.16 1.27", "Al -1.10 1.44 2.05", "Al -2.67 0.47 -0.60", "N -2.57 0.49 1.31", "N 2.13 1.46 -1.39", "Al 2.09 -2.22 -0.60", "N -2.59 -1.31 -1.21", "Al 2.11 1.40 1.95", "N 2.06 -2.20 1.30", "Al -1.05 3.20 -0.53", "Al -2.59 -1.31 1.91", "Al 0.52 -1.37 -3.16", "N -1.03 3.17 1.35", "Al 3.62 0.49 -0.64", "N 0.56 0.55 -3.68", "N 3.60 0.49 1.26", "Al 2.11 3.21 -0.61", "N 2.07 3.15 1.28", "N 3.61 -1.30 -1.22", "N 0.53 -1.34 3.93", "N 0.51 4.01 -1.23", "Al -2.60 -1.32 -3.12", "N -1.05 1.39 3.91", "Al 3.63 -1.30 1.88", "N -1.04 -4.04 -1.22", "Al 2.37 1.49 -3.34", "Al -1.15 1.42 -3.96", "N -1.04 -2.20 -3.70", "Al 0.53 0.49 4.43"]}, "warnings_in_any_run_including_those_set_aside": {"cutoff_below_recommended": "The cutoff of 420 eV is below the recommended 500 eV.", "neb_end_point": "The last end point is at least 0.203 eV higher than another geometry on the same side of the energy maximum, so the barrier from this end point is underestimated.", "lost_moment": "An atom or the cell lost its initial magnetic moment."}, "run_times": ["a first look at one charge, with several r²SCAN relaxations side by side, in our DFT code (97 atoms): 122 s on 16 vCPUs (AMD EPYC).", "a stretch of the search, which is many r²SCAN relaxations and elastic bands, in our DFT code, 3 runs (97 to 301 atoms): 802 to 4,340 s each on 16 vCPUs (AMD EPYC).", "r²SCAN single point, in our DFT code, 2 runs (97 atoms): 16 to 22 s each on 16 vCPUs (AMD EPYC).", "r²SCAN single point, at the higher cutoff and on the finer mesh, in our DFT code, 6 runs (301 atoms): 41 to 55 s each on 16 vCPUs (AMD EPYC).", "relaxations in r²SCAN and then in HSE06, in our DFT code, 3 runs (97 atoms): 44 to 70 s each on 16 vCPUs (AMD EPYC).", "elastic bands in r²SCAN and then in HSE06, with their ends' relaxations, in our DFT code, 3 runs (97 atoms): 218 to 279 s each on 16 vCPUs (AMD EPYC).", "HSE06 single point, in our DFT code (97 atoms): 37 s on 16 vCPUs (AMD EPYC).", "r²SCAN single points that test a closed shell against spin-polarised states, in our DFT code, 3 runs (97 to 301 atoms): 40 to 116 s each on 16 vCPUs (AMD EPYC)."]}